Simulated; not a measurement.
{"formula": "Rb3PbNp2O9", "space_group": "P-3m1", "property": "altermagnetism and spin splitting", "method": {"name": "r²SCAN+U (U = 1 eV on Np)", "program": "dft", "known_error": "Its classing of a given order agreed with a second analysis for all 137 antiferromagnets in our tests, so it is as sure as the calculated order and structure."}, "notes": ["In the calculated order, spins are opposed in all of the Np–Np pairs at 4.29 Å and in none at 6.10 Å. The real crystal's pattern can be another.", "The values leave out spin–orbit coupling.", "The remaining notes are on the crystal's structure and ground state.", "The moments on neptunium are the spins alone, without the orbital moment, which opposes the spin and is usually as large or larger. The real moments on neptunium, and their order, may be quite different, or they may vanish.", "r²SCAN+U can choose the wrong magnetic order, or give one to a crystal that really has none."], "values": {"is_altermagnet": false, "largest_spin_moment_within_a_sphere_μB": 1.25}, "structure": {"cell": {"a": 6.098, "c": 7.494}, "sites": [["Rb", "1a", 0, 0, 0], ["Rb", "2d", "1/3", "2/3", 0.34], ["Pb", "1b", 0, 0, 0.5], ["Np", "2d", "1/3", "2/3", 0.836], ["O", "3e", 0.5, 0, 0], ["O", "6i", 0.1767, 0.8233, 0.6815]], "relaxed_in": "r²SCAN+U (U = 1 eV on Np)", "starting_structure": "a calculated one from the Alexandria database"}, "ground_state": {"method": "r²SCAN+U", "program": "dft", "energy_above_hull_meV_per_atom": 43, "magnetic_order": "antiferromagnetic"}, "notes_on_the_results": {"notes": ["It isn't an altermagnet, since a translation takes one spin's atoms to the other's, which makes the two spins' bands the same at every k-point. None of the orders that were searched is one."]}}